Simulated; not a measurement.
{"formula": "LaNbRh2Sb2", "space_group": "Pmn2_1", "property": "electric field gradients and quadrupole couplings", "method": {"name": "r²SCAN", "program": "dft", "known_error": "In our tests on 74 crystals, 83 quadrupole couplings of various elements lay typically 10% from the measured ones, and within 25% four times in five, though small ones can be far off."}, "notes": ["The gradients are for atoms at rest. Vzz is the tensor's principal value of largest size. A coupling is the size of eQVzz/h, for the isotope's tabulated quadrupole moment Q (Stone, IAEA, INDC(NDS)-0833, 2021). A site's number counts its element's sites in the structure's order.", "Spin–orbit coupling is left out, which can move the gradients at and beside Sb. In our tests it moved some heavy elements' by next to nothing, and Bi's in Bi₂Se₃ by over half."], "caution": "Some of these results are doubtful; see the notes after them.", "values": {"sites": {"La": {"Vzz_1e21_V_per_m2": -6.45, "asymmetry": 0.8, "isotope": "139La", "quadrupole_coupling_size_MHz": 32.1, "highest_NQR_line_MHz": 6.42}, "Nb": {"Vzz_1e21_V_per_m2": 1.79, "asymmetry": 0.68, "isotope": "93Nb", "quadrupole_coupling_size_MHz": 13.8, "highest_NQR_line_MHz": 2.22}, "Rh1": {"Vzz_1e21_V_per_m2": -3.8, "asymmetry": 0.13}, "Rh2": {"Vzz_1e21_V_per_m2": 20.4, "asymmetry": 0.18}, "Sb1": {"Vzz_1e21_V_per_m2": -8.12, "asymmetry": 0.6, "Vzz_axis": "at 58° to its shortest bond (to Rh)", "isotope": "121Sb", "quadrupole_coupling_size_MHz": 107, "highest_NQR_line_MHz": 30.2}, "Sb2": {"Vzz_1e21_V_per_m2": 6.88, "asymmetry": 0.87, "Vzz_axis": "along c", "isotope": "121Sb", "quadrupole_coupling_size_MHz": 90.3, "highest_NQR_line_MHz": 24.4}}}, "structure": {"cell": {"a": 4.495, "b": 9.307, "c": 6.503}, "sites": [["La", "2a", 0, 0.1183, 0], ["Nb", "2a", 0, 0.614, 0.0074], ["Rh", "2a", 0, 0.3961, 0.2682], ["Rh", "2a", 0, 0.828, 0.2224], ["Sb", "2a", 0, 0.1499, 0.4961], ["Sb", "2a", 0, 0.6174, 0.5198]], "relaxed_in": "r²SCAN", "starting_structure": "a calculated one from the Open Quantum Materials Database"}, "ground_state": {"method": "r²SCAN", "program": "dft", "energy_above_hull_meV_per_atom": 31, "magnetic_order": "none"}, "notes_on_the_results": {"notes": ["By Löwdin's projections, Sb1's p orbital along the axis of Vzz holds 1.23 electrons, and the two across it 1.20 each on average; Sb2's p orbital along the axis of Vzz holds 1.16 electrons, and the two across it 1.20 each on average. These counts move charge from anions to cations, so they compare only between sites with like neighbours, and to about 0.03 electron. In our tests an imbalance of under 0.2 electron followed the gradient poorly.", "Where the asymmetry is near 1, Vzz's sign and axis say little.", "The remaining notes are on the crystal's structure and ground state.", "Without spin–orbit coupling, a narrow gap in r²SCAN of a compound of Sb, Te, Hg or Tl can be too wide as well as too narrow."]}, "run_times": {"this_property": ["r²SCAN single point with electric field gradients (12 atoms, 140 k-points): 38 s on 4 vCPUs (AMD EPYC).", "r²SCAN single point (12 atoms, 140 k-points): 53 s on 4 vCPUs (AMD EPYC).", "Together these used 6.1 vCPU-minutes."]}}